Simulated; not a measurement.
{"series": "Loss of L from TaF5L as a neutral molecule, in the gas", "what_changes": "the ligand L", "about": "These values are gathered from the members' own records, and the series may have further members that aren't given here. A pair of members is compared in the methods that have both. The methods disagree on it if two put it in opposite orders, each by more than any stated margin, and it's otherwise too close to tell if one is within that margin. Signs are counted likewise. A percentage is null where the mean size is within the margin. Agreement between methods doesn't show that they're right.", "quantities": [{"quantity": "the reaction's enthalpy at 298 K, in kJ/mol", "methods_and_checks": ["Single points, in Gaussian bases, on PBE0-D3(BJ) structures, with shared vibrational and spin–orbit terms. CCSD(T) is in a triple-zeta basis, with MP2's correction to quadruple zeta. A member may never have been made. The check that follows covers only the members that are marked as within it. On 25 measured binding enthalpies of neutral ligands (mostly CO on transition metals, and amines and ethers on group 13), ωB97M-V is off by a mean of 13 kJ/mol (12%), and misses the marks that were set beforehand."], "members": [{"member": "TaF5(C2H4) (L = C2H4, ethylene)", "ωB97M-V": 41.9, "PBE0-D3(BJ)": 36.2, "r²SCAN-D4": 39.2, "ωB97M(2)": 43.5, "CCSD(T)": 39.7}, {"member": "TaF5(CO) (L = CO, carbonyl)", "ωB97M-V": 35.2, "PBE0-D3(BJ)": 35.3, "r²SCAN-D4": 37.6, "ωB97M(2)": 40.9, "CCSD(T)": 37.3}, {"member": "TaF5(PH3) (L = PH3, phosphine)", "ωB97M-V": 54.5, "PBE0-D3(BJ)": 55.9, "r²SCAN-D4": 54.2, "ωB97M(2)": 59.7, "CCSD(T)": 56.9}, {"member": "TaF5(PMe3) (L = PMe3, trimethylphosphine)", "ωB97M-V": 119.5, "PBE0-D3(BJ)": 122.3, "r²SCAN-D4": 119.2, "ωB97M(2)": 124.2, "CCSD(T)": 120.1}, {"member": "TaF5(AsH3) (L = AsH3, arsine)", "ωB97M-V": 41.9, "PBE0-D3(BJ)": 41.3, "r²SCAN-D4": 38.7, "ωB97M(2)": 48.0, "CCSD(T)": 43.8}, {"member": "TaF5(NH3) (L = NH3, ammine)", "ωB97M-V": 128.6, "PBE0-D3(BJ)": 123.2, "r²SCAN-D4": 124.8, "ωB97M(2)": 131.2, "CCSD(T)": 130.9}, {"member": "TaF5(NH2Me) (L = NH2Me, methylamine)", "ωB97M-V": 143.1, "PBE0-D3(BJ)": 135.7, "r²SCAN-D4": 137.9, "ωB97M(2)": 146.9, "CCSD(T)": 147.1}, {"member": "TaF5(NHMe2) (L = NHMe2, dimethylamine)", "ωB97M-V": 147.6, "PBE0-D3(BJ)": 136.7, "r²SCAN-D4": 140.5, "ωB97M(2)": 152.7, "CCSD(T)": 153.6}, {"member": "TaF5(NMe3) (L = NMe3, trimethylamine)", "ωB97M-V": 140.1, "PBE0-D3(BJ)": 125.4, "r²SCAN-D4": 129.9, "ωB97M(2)": 146.2, "CCSD(T)": 147.6}, {"member": "TaF5(py) (L = py, pyridine)", "ωB97M-V": 140.4, "PBE0-D3(BJ)": 131.7, "r²SCAN-D4": 134.5, "ωB97M(2)": 145.1, "CCSD(T)": 144.6}, {"member": "TaF5(NCMe) (L = NCMe, acetonitrile)", "ωB97M-V": 91.3, "PBE0-D3(BJ)": 86.5, "r²SCAN-D4": 89.1, "ωB97M(2)": 94.6, "CCSD(T)": 93.8}, {"member": "TaF5(OH2) (L = OH2, aqua)", "ωB97M-V": 89.1, "PBE0-D3(BJ)": 80.8, "r²SCAN-D4": 86.6, "ωB97M(2)": 89.6, "CCSD(T)": 89.8}, {"member": "TaF5(OMe2) (L = OMe2, dimethyl ether)", "ωB97M-V": 109.1, "PBE0-D3(BJ)": 94.6, "r²SCAN-D4": 101.1, "ωB97M(2)": 112.2, "CCSD(T)": 113.9}, {"member": "TaF5(thf) (L = thf, tetrahydrofuran)", "ωB97M-V": 125.4, "PBE0-D3(BJ)": 112.0, "r²SCAN-D4": 117.5, "ωB97M(2)": 128.5, "CCSD(T)": 130.0}, {"member": "TaF5(SMe2) (L = SMe2, dimethyl sulfide)", "ωB97M-V": 96.6, "PBE0-D3(BJ)": 92.8, "r²SCAN-D4": 95.1, "ωB97M(2)": 100.7, "CCSD(T)": 97.6}], "agreement": {"margin": 4.0, "all methods": {"on_each_member's_sign": {"agree": 15, "disagree": 0}, "on_each_pair's_order": {"agree": 90, "disagree": 1, "too_close_to_tell": 14}}, "PBE0-D3(BJ) against ωB97M-V": {"on_each_member's_sign": {"agree": 15, "disagree": 0}, "on_each_pair's_order": {"agree": 92, "disagree": 1, "too_close_to_tell": 12}, "mean_difference": -6.26, "mean_absolute_difference_as_percent_of_the_mean_size": 6.8, "mean_absolute_difference_in_changes_between_members_as_percent_of_their_mean_size": 14.4}, "r²SCAN-D4 against ωB97M-V": {"on_each_member's_sign": {"agree": 15, "disagree": 0}, "on_each_pair's_order": {"agree": 95, "disagree": 0, "too_close_to_tell": 10}, "mean_difference": -3.89, "mean_absolute_difference_as_percent_of_the_mean_size": 4.2, "mean_absolute_difference_in_changes_between_members_as_percent_of_their_mean_size": 8.7}, "ωB97M(2) against ωB97M-V": {"on_each_member's_sign": {"agree": 15, "disagree": 0}, "on_each_pair's_order": {"agree": 98, "disagree": 0, "too_close_to_tell": 7}, "mean_difference": 3.98, "mean_absolute_difference_as_percent_of_the_mean_size": 4.0, "mean_absolute_difference_in_changes_between_members_as_percent_of_their_mean_size": 4.1}, "CCSD(T) against ωB97M-V": {"on_each_member's_sign": {"agree": 15, "disagree": 0}, "on_each_pair's_order": {"agree": 97, "disagree": 0, "too_close_to_tell": 8}, "mean_difference": 2.83, "mean_absolute_difference_as_percent_of_the_mean_size": 3.1, "mean_absolute_difference_in_changes_between_members_as_percent_of_their_mean_size": 6.0}}}, {"quantity": "the length of the bond that breaks, in Å", "methods_and_checks": ["Relaxed in PBE0-D3(BJ), in the DFT code. On 33 measured gas-phase bond lengths, PBE0-D3(BJ) is off by a mean of 0.009 Å (0.5%), and passes the marks that were set beforehand."], "members": [{"member": "TaF5(CO) (L = CO, carbonyl)", "PBE0-D3(BJ)": 2.504}, {"member": "TaF5(PH3) (L = PH3, phosphine)", "PBE0-D3(BJ)": 2.791}, {"member": "TaF5(PMe3) (L = PMe3, trimethylphosphine)", "PBE0-D3(BJ)": 2.705}, {"member": "TaF5(AsH3) (L = AsH3, arsine)", "PBE0-D3(BJ)": 2.898}, {"member": "TaF5(NH3) (L = NH3, ammine)", "PBE0-D3(BJ)": 2.31}, {"member": "TaF5(NH2Me) (L = NH2Me, methylamine)", "PBE0-D3(BJ)": 2.311}, {"member": "TaF5(NHMe2) (L = NHMe2, dimethylamine)", "PBE0-D3(BJ)": 2.325}, {"member": "TaF5(NMe3) (L = NMe3, trimethylamine)", "PBE0-D3(BJ)": 2.376}, {"member": "TaF5(py) (L = py, pyridine)", "PBE0-D3(BJ)": 2.3}, {"member": "TaF5(NCMe) (L = NCMe, acetonitrile)", "PBE0-D3(BJ)": 2.298}, {"member": "TaF5(OH2) (L = OH2, aqua)", "PBE0-D3(BJ)": 2.267}, {"member": "TaF5(OMe2) (L = OMe2, dimethyl ether)", "PBE0-D3(BJ)": 2.236}, {"member": "TaF5(thf) (L = thf, tetrahydrofuran)", "PBE0-D3(BJ)": 2.193}, {"member": "TaF5(SMe2) (L = SMe2, dimethyl sulfide)", "PBE0-D3(BJ)": 2.716}]}]}